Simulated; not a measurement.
{"material": "amorphous SiO₂/largely crystalline HfO₂ with an oxide layer of 75% Mo and 25% Pa", "family": "dipole layers between amorphous silica and largely crystalline hafnia", "design": {"dopant": "Pa", "codopant": "Mo", "share": 75}, "added_cations_1e14_per_cm2": {"Mo": 5.44, "Pa": 1.81}, "method": "Learned potentials made this structure. NEP89 quenched the two films, and PET-MAD relaxed them, and then, with every mass set to 25 u, melted the middle of the stack at 5000 K, held it at 3200 K for 4.5 ps, cooled it to 1400 K in 9 ps and then to 100 K, and relaxed it. r²SCAN at 500 eV (PAW, Γ point, dipole correction) then relaxed it for up to 12 steps, towards 0.12 eV/Å. Atoms tagged 0 stayed where the potentials put them, and those tagged 2 moved as one body. The undoped stacks' and crystalline oxides' values were calculated beforehand in the DFT code, with the same PAW files. A threshold shift is the vacuum step of a blank, which is the same stack with a layer of HfO₂, less this stack's.", "check_against_measurements": "This method missed its check: for six elements, differences between mean shifts were 0.32 V off, where 0.25 was allowed and predicting no change gives 0.44. That supports a large change's direction, and not its size. The other quantities are unchecked. No measured shift was compared for Mo. No measured shift was compared for Pa.", "limits": "There is no silicon channel, gate metal or fixed charge, and the layer was put at the interface by hand. The potentials have no explicit long-range electrostatics. PET-MAD's energies favour large dipoles more than r²SCAN's do, so it probably exaggerates differences between layers. The slab's free faces can set its gap. The melt's height is fixed by an assumed volume for each oxide, which the added thickness mostly repeats.", "note": "This is one small glass. Its step scatters from glass to glass by 0.6 to 1.2 V, depending on the layer, so only the mean of many is a prediction. A state's shares are as the DFT code divides it among the atoms, and another division would give other shares.", "zero_of_the_shifts": "The blank only adds HfO₂ to HfO₂, which should shift nothing, yet its vacuum step lies 0.26 ± 0.05 V from that of the stack with no layer, for an unknown cause. So the zero of these shifts is unsure by about that much, and those from the blank were mostly more negative than the measured ones. This layer's mean shift is negative from the blank and positive from the stack with no layer, so the calculation doesn't show which way it moves a threshold.", "threshold_shift_of_all_cells_V": {"mean": -0.238, "standard_error": 0.08, "cells": 124, "mean_from_the_stack_with_no_layer": 0.026}, "r2SCAN": {"vacuum_step_hafnia_less_silica_eV": -1.132, "slab_gap_eV": 2.23, "highest_filled_state_shares": {"O": 0.9, "Si": 0.0, "Hf": 0.03, "Mo": 0.0, "Pa": 0.06}, "lowest_empty_state_shares": {"O": 0.37, "Si": 0.0, "Hf": 0.03, "Mo": 0.59, "Pa": 0.01}, "threshold_shift_V": -0.486, "largest_force_left_eV_per_angstrom": 0.08, "dopants": {"Mo": {"effective_coordination_number": 4.22, "oxygen_bond_angstrom": 1.804, "share_of_its_oxygens_on_Si": 0.15, "share_of_its_oxygens_on_Hf": 0.42}, "Pa": {"effective_coordination_number": 4.82, "oxygen_bond_angstrom": 2.147, "share_of_its_oxygens_on_Si": 0.09, "share_of_its_oxygens_on_Hf": 0.45}}, "Si_O_Si_bridges": 45, "oxygens_on_one_Si": 6, "O_O_bonds": 0}, "structure_from_the_learned_potentials": {"cell_angstrom": [10.5, 10.5, 30.0], "elements": "O O O O Si O Si O O O O O Si O O Si Si Si O Si Si O O O Si O Si O O Si O O O Si O O O O O Si Si O O Si O O O O O Si Si O O O O O O Si Si O Si O O O Si Si O O Si O O Si O O Hf Hf O O O O O O O O O Hf Hf O Hf O Hf Hf Hf Hf O O Hf O Hf O O O O O O O O Hf Hf O Hf Hf Hf O O O Hf O O O O O O Hf O Hf O O O O O O Hf Hf O O O Hf O O O O Hf Hf O O Mo O O O O O Mo O Mo O O Mo O Pa O O Mo O O O Pa O O O O O O Mo O", "tags": "1011000011011110101110010000111011011111000100010111010000001110010100101121121211222112121112222122121112122222112222212112111112122121111222121111111111111111111111111111111", "positions_angstrom": [[3.714, 9.332, 10.485], [8.443, 6.073, 7.577], [6.516, 5.319, 12.037], [5.69, 10.127, 11.785], [9.724, 2.888, 8.058], [2.887, 0.908, 7.762], [4.263, 3.494, 6.73], [10.034, 6.24, 5.567], [0.978, 9.155, 9.81], [10.129, 1.395, 11.336], [4.219, 4.968, 6.064], [10.084, 6.157, 10.153], [3.46, 1.813, 9.055], [4.753, 5.51, 10.03], [2.616, 7.169, 10.357], [7.697, 0.242, 5.588], [1.12, 2.112, 11.318], [8.454, 5.959, 5.944], [7.326, 1.361, 11.033], [0.843, 5.224, 10.764], [6.18, 6.042, 10.621], [3.634, 6.554, 7.925], [2.22, 6.694, 5.761], [0.938, 5.988, 12.242], [1.938, 1.7, 6.676], [7.77, 4.581, 5.353], [6.352, 8.117, 5.847], [4.83, 7.526, 5.703], [7.512, 5.657, 9.76], [6.066, 0.527, 10.492], [8.458, 3.534, 11.406], [3.028, 2.708, 5.974], [8.917, 8.828, 8.823], [8.982, 5.61, 9.046], [8.655, 2.882, 6.871], [9.016, 2.019, 9.2], [5.963, 7.646, 10.766], [5.199, 3.72, 19.353], [2.207, 1.891, 10.112], [8.745, 2.065, 10.788], [7.491, 9.409, 8.231], [9.236, 10.458, 5.144], [0.541, 7.594, 7.662], [2.237, 8.682, 10.744], [6.641, 9.567, 5.115], [3.904, 3.24, 8.323], [10.012, 4.357, 8.693], [6.578, 9.967, 9.402], [6.643, 8.289, 7.43], [3.318, 6.032, 9.441], [7.768, 4.43, 12.563], [4.342, 8.02, 12.74], [7.672, 0.173, 7.222], [1.922, 8.846, 12.339], [0.144, 10.117, 7.429], [0.609, 8.67, 5.26], [5.844, 3.1, 6.559], [0.024, 8.908, 8.51], [0.727, 7.261, 6.061], [7.322, 1.73, 5.036], [3.029, 8.553, 13.558], [0.694, 3.684, 11.318], [2.09, 4.98, 9.7], [1.306, 0.767, 5.504], [0.179, 10.134, 5.799], [4.949, 8.736, 11.432], [0.671, 2.4, 7.477], [8.974, 5.336, 13.135], [3.73, 6.478, 6.328], [7.495, 7.1, 5.301], [4.822, 1.357, 9.839], [7.357, 3.101, 5.942], [10.398, 1.992, 14.647], [0.842, 9.934, 15.116], [7.439, 7.251, 24.536], [1.313, 3.684, 20.841], [4.957, 6.936, 15.443], [8.587, 2.001, 24.964], [7.656, 8.981, 20.962], [8.913, 3.753, 23.151], [2.4, 2.024, 21.146], [10.342, 9.022, 21.297], [3.337, 5.498, 24.962], [0.939, 3.748, 22.958], [0.9, 9.001, 24.917], [1.279, 0.292, 20.885], [9.245, 9.107, 19.497], [8.588, 8.999, 24.964], [6.447, 3.703, 20.864], [6.188, 3.753, 22.952], [3.897, 1.989, 19.577], [3.831, 9.102, 19.625], [1.405, 7.356, 20.849], [7.439, 3.751, 24.538], [3.343, 9.005, 24.961], [6.147, 9.003, 24.906], [4.779, 9.003, 23.431], [9.361, 2.41, 17.453], [10.031, 9.002, 23.442], [3.342, 2.002, 24.96], [2.69, 0.295, 19.402], [3.658, 3.751, 23.143], [9.779, 4.572, 15.451], [2.432, 9.066, 21.176], [2.699, 3.698, 19.297], [3.663, 7.252, 23.151], [1.719, 6.439, 16.915], [4.778, 2.003, 23.431], [7.442, 0.25, 24.538], [0.898, 2.003, 24.919], [10.03, 2.002, 23.443], [2.192, 3.75, 24.541], [6.561, 0.228, 20.798], [6.724, 3.624, 16.588], [8.911, 7.254, 23.146], [6.142, 5.502, 24.908], [2.192, 7.251, 24.542], [6.189, 7.25, 22.95], [0.941, 7.254, 22.957], [5.058, 5.581, 21.206], [3.662, 0.254, 23.144], [7.117, 3.526, 13.751], [5.197, 0.19, 19.376], [2.197, 0.251, 24.543], [0.448, 7.831, 19.138], [6.536, 7.303, 20.843], [10.424, 3.766, 19.342], [10.32, 2.018, 21.28], [5.107, 1.998, 21.296], [0.894, 5.506, 24.91], [2.26, 5.463, 21.052], [8.585, 5.504, 24.961], [4.776, 5.501, 23.433], [3.832, 5.366, 19.536], [6.146, 2.004, 24.905], [5.107, 8.914, 21.291], [7.626, 2.018, 20.965], [3.236, 5.851, 15.704], [10.207, 5.598, 21.127], [8.915, 0.251, 23.152], [0.941, 0.25, 22.962], [6.19, 0.251, 22.951], [9.142, 1.908, 19.534], [10.026, 5.505, 23.437], [2.992, 7.249, 19.526], [7.581, 5.474, 21.116], [5.931, 3.242, 15.157], [5.581, 1.506, 15.11], [2.503, 1.686, 15.489], [7.975, 3.894, 19.349], [9.595, 5.591, 17.95], [9.578, 9.009, 17.389], [1.267, 1.028, 14.431], [1.8, 1.468, 12.648], [9.007, 5.374, 19.721], [4.427, 4.196, 15.055], [1.36, 3.665, 16.968], [10.206, 3.937, 17.082], [2.965, 9.145, 17.409], [4.093, 0.175, 16.293], [1.664, 4.903, 14.544], [2.55, 7.454, 14.621], [0.169, 5.654, 13.942], [10.434, 7.136, 14.746], [8.34, 7.09, 19.498], [4.178, 1.712, 17.535], [0.847, 8.259, 16.923], [5.526, 7.546, 19.08], [7.246, 6.738, 16.95], [4.287, 5.866, 17.538], [5.721, 9.132, 16.843], [10.475, 0.322, 19.348], [3.453, 9.91, 14.345], [5.679, 7.33, 17.065], [7.979, 0.254, 19.232]]}, "structure_after_r2SCAN": {"cell_angstrom": [10.5, 10.5, 30.0], "elements": "O O O O Si O Si O O O O O Si O O Si Si Si O Si Si O O O Si O Si O O Si O O O Si O O O O O Si Si O O Si O O O O O Si Si O O O O O O Si Si O Si O O O Si Si O O Si O O Si O O Hf Hf O O O O O O O O O Hf Hf O Hf O Hf Hf Hf Hf O O Hf O Hf O O O O O O O O Hf Hf O Hf Hf Hf O O O Hf O O O O O O Hf O Hf O O O O O O Hf Hf O O O Hf O O O O Hf Hf O O Mo O O O O O Mo O Mo O O Mo O Pa O O Mo O O O Pa O O O O O O Mo O", "tags": "1011000011011110101110010000111011011111000100010111010000001110010100101121121211222112121112222122121112122222112222212112111112122121111222121111111111111111111111111111111", "positions_angstrom": [[3.731, 9.387, 10.437], [8.443, 6.073, 7.577], [6.518, 5.361, 12.03], [5.701, 10.177, 11.771], [9.724, 2.888, 8.058], [2.887, 0.908, 7.762], [4.263, 3.494, 6.73], [10.034, 6.24, 5.567], [0.99, 9.17, 9.785], [10.166, 1.46, 11.345], [4.219, 4.968, 6.064], [10.088, 6.213, 10.089], [3.464, 1.819, 9.054], [4.762, 5.526, 10.029], [2.674, 7.217, 10.358], [7.697, 0.242, 5.588], [1.144, 2.202, 11.319], [8.454, 5.959, 5.944], [7.356, 1.376, 11.02], [0.846, 5.292, 10.707], [6.181, 6.079, 10.618], [3.634, 6.554, 7.925], [2.22, 6.694, 5.761], [0.975, 6.117, 12.131], [1.938, 1.7, 6.676], [7.77, 4.581, 5.353], [6.352, 8.117, 5.847], [4.83, 7.526, 5.703], [7.511, 5.694, 9.756], [6.088, 0.56, 10.476], [8.453, 3.57, 11.38], [3.028, 2.708, 5.974], [8.916, 8.826, 8.817], [8.977, 5.616, 9.038], [8.655, 2.882, 6.871], [9.034, 2.019, 9.203], [5.942, 7.678, 10.777], [5.328, 4.115, 19.166], [2.22, 1.933, 10.113], [8.767, 2.097, 10.793], [7.491, 9.409, 8.231], [9.236, 10.458, 5.144], [0.541, 7.594, 7.662], [2.259, 8.73, 10.711], [6.641, 9.567, 5.115], [3.904, 3.24, 8.323], [10.012, 4.357, 8.693], [6.579, 9.978, 9.397], [6.643, 8.289, 7.43], [3.337, 6.063, 9.442], [7.804, 4.506, 12.534], [4.316, 8.174, 12.752], [7.672, 0.173, 7.222], [1.916, 8.967, 12.283], [0.144, 10.117, 7.429], [0.609, 8.67, 5.26], [5.844, 3.1, 6.559], [0.024, 8.908, 8.51], [0.727, 7.261, 6.061], [7.322, 1.73, 5.036], [3.002, 8.762, 13.528], [0.701, 3.768, 11.296], [2.09, 5.037, 9.653], [1.306, 0.767, 5.504], [0.179, 10.134, 5.799], [4.948, 8.8, 11.416], [0.671, 2.4, 7.477], [9.019, 5.454, 12.999], [3.73, 6.478, 6.328], [7.495, 7.1, 5.301], [4.839, 1.383, 9.822], [7.357, 3.101, 5.942], [10.214, 1.984, 14.448], [0.678, 9.923, 14.811], [7.598, 7.648, 24.321], [1.459, 4.07, 20.638], [5.011, 7.1, 15.25], [8.746, 2.398, 24.749], [7.788, 9.355, 20.738], [9.072, 4.149, 22.936], [2.552, 2.406, 20.92], [10.495, 9.397, 21.088], [3.495, 5.894, 24.746], [1.098, 4.145, 22.743], [1.059, 9.397, 24.702], [1.427, 0.681, 20.664], [9.366, 9.479, 19.297], [8.747, 9.396, 24.749], [6.592, 4.083, 20.655], [6.346, 4.15, 22.736], [4.026, 2.391, 19.33], [3.943, 9.466, 19.423], [1.53, 7.739, 20.647], [7.598, 4.148, 24.322], [3.501, 9.401, 24.745], [6.305, 9.399, 24.69], [4.937, 9.4, 23.216], [9.539, 2.707, 17.311], [10.189, 9.398, 23.227], [3.5, 2.398, 24.745], [2.826, 0.679, 19.157], [3.817, 4.148, 22.928], [9.871, 4.678, 15.264], [2.573, 9.462, 20.96], [2.821, 4.1, 19.096], [3.822, 7.648, 22.936], [1.788, 6.633, 16.828], [4.937, 2.4, 23.216], [7.601, 0.646, 24.322], [1.056, 2.399, 24.704], [10.189, 2.399, 23.228], [2.351, 4.146, 24.326], [6.664, 0.604, 20.561], [6.738, 3.674, 16.553], [9.07, 7.651, 22.931], [6.301, 5.899, 24.693], [2.351, 7.648, 24.327], [6.348, 7.646, 22.734], [1.1, 7.651, 22.742], [5.216, 5.968, 21.024], [3.821, 0.651, 22.929], [7.192, 3.644, 13.767], [5.319, 0.55, 19.099], [2.356, 0.647, 24.328], [0.554, 8.161, 18.943], [6.68, 7.667, 20.623], [10.54, 4.18, 19.157], [10.48, 2.414, 21.068], [5.253, 2.358, 21.058], [1.053, 5.902, 24.694], [2.404, 5.847, 20.881], [8.743, 5.901, 24.746], [4.934, 5.897, 23.218], [3.961, 5.762, 19.38], [6.305, 2.401, 24.689], [5.254, 9.313, 21.056], [7.759, 2.396, 20.769], [3.283, 6.021, 15.587], [10.344, 6.006, 20.91], [9.074, 0.648, 22.936], [1.099, 0.647, 22.747], [6.348, 0.647, 22.736], [9.266, 2.267, 19.361], [10.185, 5.901, 23.222], [3.104, 7.627, 19.338], [7.744, 5.852, 20.912], [5.947, 3.348, 15.111], [5.554, 1.614, 14.946], [2.173, 1.642, 15.67], [8.109, 4.28, 19.133], [9.716, 5.938, 17.693], [9.666, 9.301, 17.218], [1.13, 1.074, 14.358], [1.839, 1.649, 12.676], [9.142, 5.755, 19.507], [4.488, 4.368, 14.96], [1.508, 3.998, 16.796], [10.348, 4.247, 16.949], [2.949, 9.434, 17.216], [4.071, 0.468, 16.216], [1.741, 5.092, 14.404], [2.544, 7.678, 14.616], [0.205, 5.79, 13.828], [10.432, 7.262, 14.649], [8.45, 7.453, 19.261], [4.246, 2.162, 17.282], [0.856, 8.41, 16.712], [5.625, 7.807, 18.879], [7.305, 7.032, 16.709], [4.365, 6.144, 17.37], [5.68, 9.384, 16.649], [10.593, 0.69, 19.162], [3.35, 10.166, 14.271], [5.727, 7.582, 16.843], [8.098, 0.634, 19.033]]}, "run_times": ["melt and quench of 2 cells with the learned potential PET-MAD, 64 runs (175 atoms): 2,319 to 5,600 s each on 4 vCPUs (AMD EPYC, Intel Xeon).", "r²SCAN relaxation, 127 runs (175 atoms): 278 to 2,631 s each on 16 vCPUs (AMD EPYC, Intel Xeon).", "HSE06 single point, 4 runs (175 atoms): 526 to 1,227 s each on 16 vCPUs (AMD EPYC, Intel Xeon)."]}